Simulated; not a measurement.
{"formula": "Ca2AlTaO6", "space_group": "P2_1/c", "property": "the electronic and static permittivities, Born charges and optical vibrations at Γ", "method": {"name": "the dielectric response, starting from the crystal as relaxed in LDA", "program": "our DFT code", "run_in": "LDA", "as_run": ["Our DFT code calculated the response to a field and the vibrations at Γ by perturbation theory in LDA, for the relaxed crystal."], "by_quantity": ["birefringence: LDA, of the electrons alone, at long wavelengths; in size", "refractive index: LDA, of the electrons alone, at long wavelengths"], "in_general": "Perturbation theory gives the electronic permittivity and, except in most magnets, the Born charges. Where it can't take the ground state's functional, another stands in. Harmonic vibrations give the ions' part. Against measurements, r²SCAN's electronic permittivity was typically 5% off (HSE06's 2%), at worst 31% high or 66% low, and the top frequency 3%. Across 120 crystals, r²SCAN's static permittivity was typically 4% off below 20, and 21% above. Our DFT code gives the electrons' response and force constants. A repeat uses VASP. Our own scripts take slopes where runs give only forces or Berry phases, impose symmetry and sum rules, find the modes, and apply Gonze and Lee's formulas."}, "notes": ["Our DFT code calculated the response to a field and the vibrations at Γ by perturbation theory in LDA, for the relaxed crystal."], "values": {"electronic_permittivity": 4.37, "static_permittivity": 20.3, "refractive_index": 2.09, "birefringence": 0.019, "lowest_optical_vibration_at_Γ_in_cm⁻¹": 106, "highest_vibration_at_Γ_without_the_longitudinal_shift_in_cm⁻¹": 851, "highest_vibration_at_Γ_with_the_longitudinal_shift_in_cm⁻¹": 851}, "structure": {"cell": {"a": 5.287, "b": 5.371, "c": 9.174, "beta": 125}, "sites": [["Ca", "4e", 0.2395, 0.0413, 0.7487], ["Al", "2a", 0, 0, 0], ["Ta", "2d", 0.5, 0, 0.5], ["O", "4e", 0.1642, 0.2152, 0.4597], ["O", "4e", 0.2439, 0.7062, 0.4589], ["O", "4e", 0.3222, 0.0189, 0.2446]], "relaxed_in": "LDA", "starting_structure": "a calculated one from the Open Quantum Materials Database"}, "notes_on_the_results": {"notes": ["Electronic permittivity ε∞, with the ions held: 4.37 along b, and from 4.33 to 4.41 in the plane of a and c, with a mean of 4.37. Well below the gap and above the vibrations, the mean gives a refractive index of 2.090, and the birefringence is 0.019.", "Born charges in e, as means over directions: Ca +2.47, Al +3.79, Ta +6.07, O1 −2.46 (principal values −3.64, −1.87 and −1.85), O2 −2.48 (principal values −3.76, −1.87 and −1.81), O3 −2.47 (principal values −3.68, −1.97 and −1.76).", "Static permittivity, with the ions free and the cell held: 20.2 along b, and from 19.5 to 21.2 in the plane of a and c, with a mean of 20.3. Of the 15.9 that the ions add to the mean, 2.51 comes from the vibration at 273 cm⁻¹ (kinetic energy 64% O and 31% Ta), 2.27 from that at 282 cm⁻¹ (68% O and 24% Ta) and 2.20 from that at 272 cm⁻¹ (65% O and 25% Ta). The lowest vibration that adds 0.1 or more is at 182 cm⁻¹ (50% Ca and 37% O), and adds 1.25. The polar vibrations' mean frequency, weighted by what each adds and taken over inverse squares, is 261 cm⁻¹.", "Optical vibrations at Γ, without the longitudinal shift, run from 106 to 851 cm⁻¹, and number 57. The lowest one's kinetic energy is 68% Ta, 18% Ca and 12% O, and the highest one's 100% O. With the field that a long polar wave brings, the polar vibrations reach 799 cm⁻¹ at most, so the highest frequency is still the 851 of one that isn't polar."]}, "run_times": {"this_calculation": ["Our DFT code, LDA DFPT Γ-point phonons, permittivity and Born charges with their ground state (20 atoms, 48 k-points, further k-points of its own for the field's response): 22 s on 16 vCPUs (AMD EPYC)."]}}